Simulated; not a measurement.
{"material": "amorphous Ge₄₅Sb₁₈Te₃₇", "nominal_atomic_percent": {"Ge": 45.0, "Sb": 18.0, "Te": 37.0}, "how_its_cells_were_made": "A learned potential (a NEP) cooled 6 melts of about 100 atoms (starting temperature 1200 K) at 0.7 K/ps, under 0.3 GPa, and another, PET-MAD, annealed them. VASP, in r²SCAN+rVV10 without spin, then relaxed each glass's atoms and volume at 0 K. The melts were cooled under a load, which was chosen to bring six trial glasses near their measured densities. So fast a quench leaves more disorder than a real glass has, and the composition may really crystallise or unmix.", "cells": 6, "density": {"method": "The volume that VASP's r²SCAN+rVV10 gave after the learned potential's quench.", "known_error": "It was about 4% under the measured density in 32 chalcogenide glasses and films.", "g_per_cm3": 5.6}, "thermal_conductivity": {"method": "Calculated by the harmonic theory of Allen and Feldman, in r²SCAN+rVV10 without spin, by our plane-wave PAW DFT code. That relaxed each cell's atoms again at its volume, to 0.003 eV/Å, and found its force constants by perturbation theory, at 300 eV and Γ. They were interpolated to 4×4×4 wavevectors. The long-ranged forces of the Born charges are left out in every cell, where the filled and empty levels at that k-point, which may be a defect's, lie within 0.5 eV, and the levels there are smeared by 0.05 eV. A mode's diffusivity sums its couplings to the others by the heat flux, and we gave that sum's delta function a Gaussian's standard deviation of 0.34 to 0.36 meV, which is four spacings of the lower half of the modes. The modes have Bose–Einstein statistics, and the structure is frozen at every temperature. Anharmonicity, the long free paths of sound waves, any electrons' heat and a film's interfaces are left out.", "known_error": "It usually reads low, and it failed its check on changes. For about 35 chalcogenide glasses and films at room temperature, it gave a median of about 0.75 of the measured value, and 0.6 to 1.15 for eight in ten. Most bulk selenides read about 0.7, as did Ge₂Sb₂Te₅, the best-measured film, while one laboratory's films and two Te-rich glasses mostly read high. It followed the changes among bulk Ge–Ga–Se glasses, but among like tellurides it did worse than assuming none. Other temperatures are unchecked, and many such glasses soften or crystallise below 600 K.", "numerical_tests": "In tests on about ten chalcogenide cells, another k-point moved the value at 300 K by up to 4%, and the recommended 500 eV by about 1% at most. Leaving out the Born charges' forces lowered it by 2 to 6%. VASP's force constants, with our own sum, gave 7% more in one cell. Twice the atoms moved GeSe₂'s by −1 ± 3%.", "cautions": ["Some of these results are doubtful; see the notes after them."], "at_300_k_w_per_m_k": 0.165, "its_standard_error_over_the_cells": 0.004, "by_cell_at_300_k_w_per_m_k": {"1": 0.159, "2": 0.175, "3": 0.179, "4": 0.162, "5": 0.152, "6": 0.164}, "thermal_diffusivity_at_300_k_mm2_per_s": 0.125, "by_temperature_w_per_m_k": {"100 K": 0.153, "150 K": 0.16, "200 K": 0.163, "250 K": 0.165, "300 K": 0.165, "400 K": 0.166, "500 K": 0.167, "600 K": 0.167}, "notes_on_the_results": {"cautions": ["In cell 3, some interpolated modes away from Γ are imaginary, and are left out."]}}, "minimum_thermal_conductivity": {"method": "Cahill and Pohl's formula, for comparison, with the speeds of sound from Voigt's averages of VASP's r²SCAN+rVV10 elastic constants. For those a learned potential proposed how the ions follow a strain.", "known_error": "It reads high. For about 35 chalcogenides, the value at 300 K was a median 1.3 times the measured one, and 1.1 to 2.1 for eight in ten. Such cells' Young's moduli average about 14% under the measured ones, so the speeds are probably a little low.", "longitudinal_and_transverse_speeds_km_per_s": [2.75, 1.54], "at_300_k_w_per_m_k": 0.33, "at_high_temperature_w_per_m_k": 0.33}, "thermodynamics": {"method": "Our harmonic sums over the same r²SCAN+rVV10 modes of our DFT code, at constant volume.", "known_error": "They weren't checked against measurements. They leave out anharmonicity, expansion, the glass transition and the configurational entropy.", "heat_capacity_j_per_g_k": {"100 K": 0.187, "150 K": 0.214, "200 K": 0.226, "250 K": 0.233, "300 K": 0.236, "400 K": 0.24, "500 K": 0.242, "600 K": 0.243}, "vibrational_entropy_at_300_k_j_per_k_and_mole_of_atoms": 44.1, "zero_point_energy_mev_per_atom": 22.4}, "vibrations": {"method": "Our sums over the same harmonic r²SCAN+rVV10 modes and Allen–Feldman diffusivities of our DFT code, with the cells pooled. A participation ratio is 1 where all atoms share a mode's energy equally.", "known_error": "They weren't checked against measurements. In four cells of various glasses, VASP's wavenumbers agreed within about 5 cm⁻¹ (root mean square). So small a cell describes the lowest band poorly, and overstates a localised mode's participation ratio.", "columns": ["per cent of the modes", "their mean diffusivity in mm²/s", "per cent of the conductivity at 300 K", "their mean participation ratio at Γ"], "by_wavenumber_per_cm": {"0 to 20": [1.6, 0.659, 8.5, 0.24], "20 to 40": [8.7, 0.314, 22.6, 0.4], "40 to 60": [14.1, 0.225, 26.2, 0.46], "60 to 80": [14.9, 0.168, 20.6, 0.48], "80 to 100": [9.7, 0.106, 8.4, 0.39], "100 to 120": [5.3, 0.077, 3.3, 0.25], "120 to 140": [6.6, 0.056, 3.0, 0.22], "140 to 160": [7.8, 0.045, 2.8, 0.21], "160 to 180": [7.5, 0.031, 1.8, 0.18], "180 to 200": [6.3, 0.02, 1.0, 0.13], "200 to 220": [7.2, 0.018, 1.0, 0.11], "220 to 240": [4.2, 0.012, 0.4, 0.09], "240 to 260": [3.7, 0.009, 0.3, 0.08], "260 to 280": [2.2, 0.004, 0.1, 0.05], "280 to 300": [0.3, 0.0, 0.0, 0.03]}}, "run_times": ["r²SCAN+rVV10 relaxation, perturbation theory and Allen–Feldman sums in our DFT code, 6 runs (100 atoms): 897 to 1,254 s each on 16 vCPUs (AMD EPYC)."]}